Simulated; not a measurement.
{"material": "amorphous SiO₂/largely crystalline HfO₂ with an oxide layer of Al, at 3.6×10¹⁴ cations/cm²", "family": "thinner and thicker dipole layers between amorphous silica and largely crystalline hafnia", "design": {"dopant": "Al", "codopant": null, "share": 50, "cations": 4}, "added_cations_1e14_per_cm2": {"Al": 3.63}, "method": "Learned potentials made this structure. NEP89 quenched the two films, and PET-MAD relaxed them, and then, with every mass set to 25 u, melted the middle of the stack at 5000 K, held it at 3200 K for 4.5 ps, cooled it to 1400 K in 9 ps and then to 100 K, and relaxed it. r²SCAN at 500 eV (PAW, Γ point, dipole correction) then relaxed it for up to 12 steps, towards 0.12 eV/Å. Atoms tagged 0 stayed where the potentials put them, and those tagged 2 moved as one body. The undoped stacks' and crystalline oxides' values were calculated beforehand in the DFT code, with the same PAW files. A threshold shift is the vacuum step of a blank, which is the same stack with a layer of HfO₂, less this stack's. The blank's layer has as many cations as this one. What HSE06 adds to the blank is taken from a blank with eight. No cell was tested for whether bonds still join the silica to the hafnia.", "check_against_measurements": "At this dose the method failed its check. With La, Al and Y, mean shifts from the blank were 0.165 V off, where predicting no shift gives 0.166, though the three came out in the measured order. From the stack with no layer, which wasn't the check's zero, they were 0.05 V off. The measured values were interpolated or scaled from other doses, and the other elements and quantities are unchecked at this one. Measured with Al alone, in other stacks: +40 mV for each 10¹⁴/cm² (Suarez-Segovia et al., IEEE Electron Device Letters), and +0.12 V for 0.56 nm of its oxide (Zheng et al., IEEE Transactions on Electron Devices, 2022).", "limits": "There is no silicon channel, gate metal or fixed charge, and the layer was put at the interface by hand. The potentials have no explicit long-range electrostatics. PET-MAD's energies favour large dipoles more than r²SCAN's do, so it probably exaggerates differences between layers. The slab's free faces can set its gap. The melt's height is fixed by an assumed volume for each oxide, which the added thickness mostly repeats.", "note": "This is one small glass. Its step scatters from glass to glass by 0.6 to 1.2 V, depending on the layer, so only the mean of many is a prediction. A state's shares are as the DFT code divides it among the atoms, and another division would give other shares.", "zero_of_the_shifts": "The blank only adds HfO₂ to HfO₂, which should shift nothing, yet its vacuum step lies 0.21 ± 0.05 V from that of the stack with no layer, for an unknown cause. So the zero of these shifts is unsure by about that much, and those from the blank were mostly more negative than the measured ones.", "threshold_shift_of_all_cells_V": {"mean": 0.254, "standard_error": 0.081, "cells": 128, "mean_from_the_stack_with_no_layer": 0.468}, "r2SCAN": {"vacuum_step_hafnia_less_silica_eV": -2.181, "slab_gap_eV": 4.231, "highest_filled_state_shares": {"O": 0.95, "Si": 0.0, "Hf": 0.04, "Al": 0.0}, "lowest_empty_state_shares": {"O": 0.4, "Si": 0.0, "Hf": 0.6, "Al": 0.0}, "threshold_shift_V": 0.306, "largest_force_left_eV_per_angstrom": 0.106, "dopants": {"Al": {"effective_coordination_number": 3.91, "oxygen_bond_angstrom": 1.765, "share_of_its_oxygens_on_Si": 0.36, "share_of_its_oxygens_on_Hf": 0.71}}, "Si_O_Si_bridges": 42, "oxygens_on_one_Si": 12, "O_O_bonds": 0}, "structure_from_the_learned_potentials": {"cell_angstrom": [10.5, 10.5, 28.0], "elements": "O Si Si Si O O O Si O O O Si Si O Si O Si Si Si O Si O O Si O O O Si Si O O O O O Si O O Si O O Si O O O O Si O O Si O O O O Si O Si O O O Si Si O O Si O O O O O O O O Hf O O Hf O O O O Hf O O Hf Hf O Hf O O O Hf O Hf O O O O O Hf O Hf O O O Hf O O Hf O O Hf Hf O O Hf O O O O Hf Hf O O O O Hf O Hf O O Hf O O O Hf O O O Hf O Hf O O Hf O O Al O Al O Al O Al O", "tags": "1110001111100100011011100101100111000101100000110010101100000111001000012121221112122112221111122121211122121111212222112211112222121122222211211111111111", "positions_angstrom": [[1.807, 4.589, 14.233], [3.689, 4.506, 11.576], [6.736, 6.924, 9.284], [1.159, 3.825, 6.177], [6.919, 7.622, 6.192], [6.469, 1.469, 6.414], [9.944, 4.281, 10.122], [8.339, 4.415, 10.492], [1.708, 9.81, 13.015], [7.682, 0.824, 11.309], [5.642, 9.611, 10.773], [8.874, 3.632, 6.502], [10.361, 4.846, 8.677], [4.225, 3.725, 15.043], [3.841, 4.795, 5.981], [1.033, 4.197, 7.763], [7.846, 0.888, 7.091], [7.151, 1.507, 9.949], [4.577, 0.122, 10.052], [4.77, 3.497, 5.582], [4.889, 6.415, 13.538], [10.168, 0.843, 10.559], [3.58, 8.385, 11.651], [8.081, 8.376, 7.076], [1.217, 0.791, 8.413], [9.631, 4.443, 15.101], [1.856, 8.238, 7.594], [5.683, 3.028, 15.333], [0.575, 10.402, 9.614], [8.982, 2.022, 6.796], [10.392, 9.069, 9.046], [4.928, 5.262, 12.416], [5.66, 7.754, 13.011], [5.813, 7.144, 10.571], [2.26, 1.358, 7.311], [3.602, 4.779, 7.58], [3.718, 9.927, 8.804], [9.195, 0.616, 11.876], [2.317, 4.683, 5.388], [7.574, 3.067, 10.022], [2.884, 3.361, 14.095], [7.567, 8.204, 8.636], [1.594, 2.268, 6.162], [10.159, 4.002, 5.551], [4.715, 6.122, 5.659], [6.066, 3.047, 6.465], [2.412, 5.474, 11.59], [5.526, 1.392, 9.765], [0.318, 7.854, 8.07], [0.245, 6.421, 8.843], [3.539, 0.492, 11.264], [8.157, 9.908, 6.535], [2.293, 1.922, 14.46], [4.162, 3.597, 8.522], [8.329, 4.579, 12.092], [5.204, 8.26, 11.526], [7.372, 3.883, 5.94], [3.384, 2.216, 8.123], [7.768, 0.681, 8.677], [3.17, 9.232, 7.428], [5.41, 7.195, 6.669], [4.098, 4.02, 10.083], [7.71, 5.724, 9.761], [2.639, 9.704, 11.687], [5.585, 6.609, 8.184], [2.811, 0.039, 6.534], [3.393, 3.239, 12.549], [9.612, 7.793, 6.949], [8.996, 4.578, 7.825], [4.389, 8.449, 6.737], [5.712, 3.369, 8.037], [3.296, 6.824, 13.83], [4.167, 10.451, 22.183], [10.086, 7.156, 17.065], [5.64, 10.452, 20.798], [8.411, 10.461, 18.464], [2.875, 8.709, 22.555], [8.16, 6.951, 20.604], [0.199, 9.447, 15.013], [0.54, 7.154, 13.34], [2.542, 10.386, 18.344], [8.163, 3.452, 20.605], [4.142, 5.038, 18.301], [4.168, 3.452, 22.186], [6.752, 5.205, 21.09], [7.558, 8.649, 18.98], [2.87, 3.519, 18.51], [5.635, 6.953, 20.796], [0.068, 1.701, 22.606], [0.068, 8.703, 22.609], [8.663, 3.494, 13.657], [1.622, 5.251, 19.004], [7.941, 3.483, 18.4], [7.299, 6.841, 16.88], [2.072, 8.926, 16.614], [2.914, 10.453, 20.598], [5.315, 8.701, 22.611], [1.894, 8.583, 19.034], [9.42, 3.452, 22.186], [6.389, 3.722, 16.747], [1.501, 5.206, 21.084], [4.33, 9.884, 17.853], [1.523, 1.736, 19.03], [9.322, 2.009, 17.936], [1.505, 1.704, 21.083], [0.384, 6.955, 20.793], [4.456, 7.348, 17.381], [6.755, 1.702, 21.091], [6.887, 1.703, 18.922], [3.764, 9.541, 14.834], [3.506, 7.781, 15.645], [2.794, 6.787, 18.463], [5.64, 3.453, 20.799], [1.296, 3.517, 17.096], [1.504, 8.704, 21.082], [0.389, 10.454, 20.792], [0.066, 5.203, 22.609], [5.313, 5.203, 22.612], [2.107, 6.353, 16.534], [5.561, 0.826, 17.447], [9.417, 6.953, 22.186], [8.166, 10.446, 20.605], [6.96, 5.274, 18.907], [9.356, 4.858, 17.946], [7.264, 10.449, 16.946], [2.081, 0.038, 14.957], [2.912, 3.454, 20.602], [9.422, 10.45, 22.185], [8.126, 5.205, 22.56], [8.129, 1.704, 22.561], [5.722, 5.75, 17.077], [2.872, 5.208, 22.555], [5.358, 1.499, 15.632], [1.515, 0.809, 16.767], [6.753, 8.702, 21.089], [2.908, 6.962, 20.6], [0.387, 3.455, 20.794], [2.876, 1.705, 22.554], [4.164, 6.954, 22.184], [5.316, 1.702, 22.612], [8.454, 6.893, 18.387], [6.807, 3.242, 14.217], [8.126, 8.702, 22.562], [0.314, 5.213, 16.471], [1.604, 9.567, 10.512], [5.279, 6.254, 15.117], [0.145, 8.822, 13.349], [9.426, 1.81, 12.976], [0.524, 1.994, 17.571], [10.109, 9.746, 17.893], [1.807, 6.026, 13.132], [3.982, 1.955, 18.182], [0.264, 8.745, 16.638], [9.424, 9.643, 12.459]]}, "structure_after_r2SCAN": {"cell_angstrom": [10.5, 10.5, 28.0], "elements": "O Si Si Si O O O Si O O O Si Si O Si O Si Si Si O Si O O Si O O O Si Si O O O O O Si O O Si O O Si O O O O Si O O Si O O O O Si O Si O O O Si Si O O Si O O O O O O O O Hf O O Hf O O O O Hf O O Hf Hf O Hf O O O Hf O Hf O O O O O Hf O Hf O O O Hf O O Hf O O Hf Hf O O Hf O O O O Hf Hf O O O O Hf O Hf O O Hf O O O Hf O O O Hf O Hf O O Hf O O Al O Al O Al O Al O", "tags": "1110001111100100011011100101100111000101100000110010101100000111001000012121221112122112221111122121211122121111212222112211112222121122222211211111111111", "positions_angstrom": [[1.843, 4.414, 14.268], [3.679, 4.391, 11.6], [6.756, 6.899, 9.274], [1.159, 3.825, 6.177], [6.919, 7.622, 6.192], [6.469, 1.469, 6.414], [9.95, 4.263, 10.12], [8.345, 4.387, 10.493], [1.728, 9.633, 13.026], [7.699, 0.761, 11.315], [5.641, 9.516, 10.777], [8.874, 3.632, 6.502], [10.361, 4.846, 8.677], [4.258, 3.528, 15.062], [3.841, 4.795, 5.981], [1.033, 4.197, 7.763], [7.846, 0.888, 7.091], [7.159, 1.471, 9.966], [4.59, 0.056, 10.078], [4.77, 3.497, 5.582], [4.853, 6.32, 13.556], [10.183, 0.819, 10.574], [3.567, 8.265, 11.607], [8.081, 8.376, 7.076], [1.217, 0.791, 8.413], [9.644, 4.275, 15.113], [1.856, 8.238, 7.594], [5.704, 2.809, 15.34], [0.584, 10.396, 9.608], [8.982, 2.022, 6.796], [10.392, 9.069, 9.046], [4.901, 5.166, 12.442], [5.611, 7.661, 13.025], [5.851, 7.055, 10.59], [2.26, 1.358, 7.311], [3.602, 4.779, 7.58], [3.718, 9.927, 8.804], [9.215, 0.545, 11.876], [2.317, 4.683, 5.388], [7.575, 3.034, 10.043], [2.917, 3.186, 14.101], [7.567, 8.204, 8.636], [1.594, 2.268, 6.162], [10.159, 4.002, 5.551], [4.715, 6.122, 5.659], [6.066, 3.047, 6.465], [2.383, 5.327, 11.64], [5.534, 1.332, 9.812], [0.318, 7.854, 8.07], [0.245, 6.421, 8.843], [3.57, 0.384, 11.322], [8.157, 9.908, 6.535], [2.341, 1.739, 14.474], [4.162, 3.597, 8.522], [8.326, 4.522, 12.105], [5.195, 8.158, 11.52], [7.372, 3.883, 5.94], [3.384, 2.216, 8.123], [7.768, 0.681, 8.677], [3.17, 9.232, 7.428], [5.41, 7.195, 6.669], [4.098, 3.968, 10.094], [7.736, 5.699, 9.749], [2.643, 9.598, 11.681], [5.585, 6.609, 8.184], [2.811, 0.039, 6.534], [3.424, 3.097, 12.553], [9.612, 7.793, 6.949], [8.996, 4.578, 7.825], [4.389, 8.449, 6.737], [5.712, 3.369, 8.037], [3.259, 6.711, 13.872], [4.151, 10.171, 22.223], [10.059, 6.924, 17.106], [5.623, 10.172, 20.838], [8.382, 10.202, 18.494], [2.858, 8.428, 22.596], [8.143, 6.67, 20.644], [0.192, 9.249, 15.022], [0.511, 6.997, 13.349], [2.506, 10.121, 18.366], [8.147, 3.171, 20.645], [4.102, 4.756, 18.31], [4.151, 3.171, 22.226], [6.735, 4.924, 21.13], [7.56, 8.376, 19.021], [2.841, 3.24, 18.544], [5.618, 6.672, 20.836], [0.052, 1.421, 22.646], [0.052, 8.422, 22.649], [8.668, 3.398, 13.639], [1.598, 4.979, 19.049], [7.911, 3.226, 18.428], [7.265, 6.58, 16.909], [2.027, 8.702, 16.646], [2.898, 10.172, 20.638], [5.299, 8.42, 22.651], [1.878, 8.312, 19.074], [9.403, 3.171, 22.226], [6.381, 3.474, 16.771], [1.485, 4.926, 21.124], [4.29, 9.64, 17.845], [1.479, 1.467, 19.065], [9.287, 1.763, 17.96], [1.488, 1.423, 21.123], [0.367, 6.675, 20.833], [4.439, 7.09, 17.454], [6.738, 1.421, 21.131], [6.86, 1.432, 18.95], [3.763, 9.367, 14.927], [3.501, 7.6, 15.725], [2.771, 6.511, 18.507], [5.623, 3.172, 20.839], [1.257, 3.267, 17.136], [1.487, 8.424, 21.122], [0.372, 10.173, 20.833], [0.05, 4.923, 22.649], [5.296, 4.923, 22.652], [2.086, 6.145, 16.577], [5.534, 0.581, 17.444], [9.401, 6.672, 22.226], [8.149, 10.165, 20.646], [6.923, 5.008, 18.94], [9.327, 4.601, 17.975], [7.223, 10.155, 16.995], [2.077, -0.143, 14.969], [2.896, 3.174, 20.642], [9.406, 10.169, 22.225], [8.11, 4.924, 22.6], [8.112, 1.424, 22.601], [5.68, 5.498, 17.081], [2.856, 4.928, 22.595], [5.385, 1.278, 15.633], [1.516, 0.598, 16.78], [6.737, 8.422, 21.129], [2.892, 6.681, 20.64], [0.371, 3.174, 20.834], [2.86, 1.425, 22.595], [4.148, 6.674, 22.224], [5.3, 1.421, 22.652], [8.42, 6.622, 18.41], [6.844, 3.065, 14.248], [8.11, 8.421, 22.602], [0.309, 4.985, 16.519], [1.612, 9.552, 10.5], [5.256, 6.103, 15.129], [0.138, 8.675, 13.341], [9.448, 1.727, 12.993], [0.491, 1.739, 17.6], [10.089, 9.537, 17.882], [1.785, 5.869, 13.178], [3.968, 1.692, 18.233], [0.228, 8.514, 16.635], [9.461, 9.573, 12.457]]}, "run_times": ["melt and quench of 2 cells with the learned potential PET-MAD, 64 runs (154 atoms): 1,910 to 7,190 s each on 4 vCPUs (AMD EPYC, Intel Xeon).", "r²SCAN relaxation, 128 runs (154 atoms): 103 to 840 s each on 16 vCPUs (AMD EPYC, Intel Xeon).", "HSE06 single point, 4 runs (154 atoms): 361 to 595 s each on 16 vCPUs (AMD EPYC)."]}